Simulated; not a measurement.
{"formula": "LaAgIn3", "space_group": "C2/m", "property": "optical response and colour of a metal", "method": {"name": "r²SCAN", "program": "dft", "known_error": "In our tests on 21 metals, its reflectance near 633 nm missed the measured one by 4 percentage points in the median, but by 19 to 28 in copper, TiN and AuAl₂, and in an earlier test by 38 in VN."}, "notes": ["The spectrum is that of independent particles, without local fields or spin–orbit coupling. The free electrons' damping isn't calculated, but taken as 0.1 eV. The transitions between bands are smeared by 0.1 eV, and their lifetimes, which would smooth peaks and dips, are left out.", "A reflectance is a flat surface's at normal incidence, and the colour is that of its mirror reflection in daylight. They and ε are means over polarisations. The film is free-standing and has that mean ε, and the sunlight is AM1.5G. The sphere is far smaller than the wavelength, and a value for a range is a mean over photon energy.", "r²SCAN puts the filled d bands of Ag too high, so any transitions from them begin too low, in a true metal by some tenths of an eV. r²SCAN misplaces the f levels of La, so the transitions from or to them are unreliable.", "The lowest plasmon is taken as the first energy at which ε₁ rises through zero with an ε₂ under 2, or under 5 if that zero is sharp. The strongest peak of energy loss can lie far higher. Over 8 eV ε₁ often grazes zero, so the plasmon can be many eV wide, and another zero could have counted. Its energy hasn't been tested against measurement."], "structure": {"cell": {"a": 14.843, "b": 4.877, "c": 7.319, "beta": 104.26}, "sites": [["La", "4i", 0.1284, 0, 0.4614], ["Ag", "4i", 0.4816, 0, 0.3025], ["In", "4i", 0.0807, 0, 0.9111], ["In", "4i", 0.2851, 0, 0.204], ["In", "4i", 0.3442, 0, 0.8264]], "relaxed_in": "r²SCAN", "starting_structure": "a calculated one from the Alexandria database"}, "values": {"unscreened_plasma_energy_of_free_electrons_eV": 3.75, "least_unscreened_plasma_energy_over_polarisations_eV": 3.1, "polarisation_of_plasmon_and_onset": "in the direction in which the crystal conducts best", "lowest_plasmon_eV": 11.18, "interband_onset_eV": null, "reflectance_percent": {"450 nm": 65, "550 nm": 66, "633 nm": 66, "650 nm": 66}, "permittivity_at_633_nm": {"ε1": -9.9, "ε2": 28}, "interband_ε2": {"0.5 eV": 72, "0.75 eV": 59, "1 eV": 53, "1.25 eV": 42, "1.5 eV": 34, "2 eV": 27, "3 eV": 12, "5 eV": 5.0}, "plasmonic_quality_−ε1/ε2_at_633_nm": 0.35, "colour_CIELAB": {"L*": 85, "a*": 0, "b*": 1, "C*": 1}, "sunlight_absorbed_by_an_opaque_piece_percent": 33, "daylight_through_a_10_nm_film_percent": 17, "width_of_hyperbolic_range_eV": 0.0, "absorption_of_a_small_sphere_in_water_um2_per_um3": {"400 to 700 nm": 13, "700 to 1350 nm": 3.6}, "mean_interband_ε2_from_800_to_2500_nm": 50}, "ground_state": {"method": "r²SCAN", "program": "dft", "energy_above_hull_meV_per_atom": 85, "magnetic_order": "none"}, "notes_on_the_results": {"notes": ["The free electrons' plasma energy is 3.75 eV (4.1 at 15° from a, 4.0 along b and 3.1 at 29° from c). The plasmon is given for light polarised in the direction in which the crystal conducts best. That polarisation's ε₁ first rises through zero at 0.76 eV, but with an ε₂ of 54 that is too damped to count as a plasmon. The lowest zero that is sharp, or has little loss, is the plasmon at 11.18 eV.", "For light polarised in the direction in which the crystal conducts best, the ε₂ of the transitions between bands is already over 1 at 0.3 eV, the lowest energy that is looked at, so no onset is given. A clear window, in which it stays under 1 just above the plasmon, is looked for only where the plasmon lies under 5 eV.", "At 633 nm, by axis, ε is −15 + 34i perpendicular to the bc plane, −14 + 23i along b and −0.59 + 28i along c. Depending on the polarisation, the reflectance runs from 59 to 70%, a contrast of 11 points.", "The absorption of a small sphere of it in water has no strong, clear peak between 0.5 and 5 eV, but rises to 102 μm² per μm³ by 5 eV. The sphere's plasmon needs ε₁ near −3.5 and a small ε₂.", "From 0.51 eV to 1.92 eV, ε₁ is negative for one polarisation and positive for another. But to count as hyperbolic it has to be larger in size than ε₂ in both, and no such range is 0.05 eV wide. Within that stretch it comes nearest at 0.93 eV, where ε is −25 + 76i along b and 17 + 51i at 44° from a."]}, "run_times": {"this_property": ["r²SCAN single point with independent-particle optics (10 atoms, 240 k-points, 120-point k-mesh for the optics, 165 bands, k·p interpolation between the k-points): 94 s on 16 vCPUs (Intel Xeon)."]}}